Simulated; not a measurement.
{"film": "amorphous InGaZnO₄ of low density (4.75 g/cm³)", "defect": "one added H", "method": "Plane-wave PAW DFT in VASP 6.6.1, with the potentials In_d, Ga_d_GW, Zn, O and H, at 450 eV, in a periodic amorphous cell of about 72 metal atoms, made self-consistent at the one k-point (¼, ¼, ¼). Each run begins with a rough one in PBEsol, which in a charged cell gives a BRMIX warning, as it starts from neutral atoms. Every run is a single point at a structure that r²SCAN relaxed in our DFT code, in a cell that a learned potential had quenched. A defect's structure is a minimum from a search about one site. It needn't be the lowest there, nor its charge the stable one. The cell has one defect for about 100 O, and a uniform background cancels any charge. Its O are matched to the perfect film's by the least movement, which also names any vacant site, and a distance from the defect is from the nearest of that site and its H. r²SCAN and LAK are meta-GGAs, and HSE06 is a screened hybrid. A shift is a core electron's binding energy, as XPS sees it, less its element's mean in the perfect cell. An initial-state shift has no hole, and is that of the depth of r²SCAN's 1s level, for the metals too. A shift with the hole comes from the cost in total energy of taking an electron from one atom's O 1s, In 3d, Ga 2p or Zn 2p shell and out of the cell, while the valence electrons relax, without spin, and the atoms and the other core electrons are held. That cost less the 1s level's depth is set against its mean over eight O, or two atoms of that metal, drawn at random from the perfect cell, and the difference is added to the initial-state shift. A defect's cell is aligned with the perfect one on the levels of the half of the atoms that lie furthest from the defect. The atoms described are any hydroxyl's O, the nearest metal to any H on metal and, where electrons are trapped, the nearby metal or pair of metals whose spheres gain most s electrons in r²SCAN. Beside an H, those must also match the metals that hold the electrons in our DFT code. If that leaves no O or no metal, the most changed one is added, which is that within 4 Å whose 1s level the defect moves most, up or down. In, Ga and Zn count as bonded to O within 2.65, 2.35 and 2.5 Å, and to H within 2.45, 2.2 and 2.25, and H to O within 1.3.", "film's_making": "The film is modelled by 8 cubic, periodic and stoichiometric cells of 168 atoms, with no surface and no hydrogen of their own. A learned potential cooled each from a melt, at 10 K/ps from 1,900 to 700 K, in a swollen box that it then released, which left it less dense, with wider voids. r²SCAN relaxed the cells to zero pressure, though a cube keeps a shear stress of about 1 GPa, and aged them: it put a vacancy (neutral, and +2) or a proton at each O, or a hydride beside each metal atom, relaxed, undid that and relaxed again, and kept any form that was over 0.04 eV lower with no O–O or metal–metal bond. A wider search can still find lower ones. A sputtered or ALD film isn't made so, and its structure may differ.", "known_errors": "An initial-state shift can have the wrong sign beside a defect: in our first 450 or so defects, r²SCAN's hole added 0.4 to 1.0 eV at a hydroxyl, and took 0.3 to 1.0 eV from a metal with trapped electrons, 0.2 ± 0.1 from a hydride's metal and 0.1 ± 0.2 from an O beside a vacancy. Beside a charged defect that was alone, with no free carriers, the shifts would be roughly 0.2 eV higher for each positive charge and lower for each negative one, which can be 100% of them, and that isn't added. The few drawn atoms leave the zero of the shifts with a hole unsure by about 0.04 eV, or 8% of a shift of 0.5 eV. In five defects' cells, a cutoff of 600 eV or four k-points moved r²SCAN's shifts by at most 0.01 eV, or 2% of their mean size. Between gases, such shifts were within about 5% of those of PySCF with all electrons, though each metal had only two or three gases. No larger cell was tried, and no second code has repeated a film.", "lab_check": "Against hydroxyls' measured O 1s shifts in eight crystalline hydroxides and oxyhydroxides, r²SCAN's were 14% (0.16 eV) off on average, mostly too small, which passes our bar of 25%. LAK's and HSE06's were 12% off. In amorphous InGaZnO₄, ZnGa₂O₄ and ZnAl₂O₄, seven separations of O 1s from a metal's line, less the same in that metal's own oxide, were 92% (0.23 eV) off in r²SCAN, which misses that bar, though the sources themselves scatter by 0.1 to 0.3 eV. The shifts of metal–metal bonds in GaSe and InSe had the right sign and were 33% too small, but are too few for a test. No shift at a vacancy or a hydride was checked.", "series": "XPS shifts: added H atoms in amorphous InGaZnO₄ of low density (4.75 g/cm³)", "cell": {"name": "cell 2, site 127", "atoms_with_no_defect": "In24 Ga24 Zn24 O96", "side_Å": 13.91, "film's_density_g/cm³": 4.75}, "charge": "−1", "hydrogen_is": "H on metal", "atoms_within_4_Å_of_the_defect_or_described_below,_by_their_numbers_in_this_cell,_xyz_in_Å": "H 168: 0.00 0.00 0.00; Ga 46: 1.37 0.41 0.55; O 147: 2.71 0.30 -0.88; O 96: 1.88 -0.11 2.21; O 106: 1.87 2.21 0.85; O 167: 1.07 -2.02 -2.02; Ga 26: 1.98 -0.51 -2.44; O 85: 0.91 0.73 -3.26; O 99: -0.84 3.52 1.60; In 16: 1.77 -3.47 -0.72", "about_this_form": ["This form came from a search for H on metal, which usually isn't the lowest at this charge: in r²SCAN a hydroxyl beside a metal–metal bond is often lower."], "atoms": [{"line": "O 1s of atom 106", "is": "the most changed O within 4 Å", "neighbours_(and_how_many_O_each_metal_has)": "Ga at 1.85 Å (4 O), Ga at 1.89 Å (3 O), In at 2.21 Å (5 O), In at 2.58 Å (5 O)", "from_the_defect_Å": 3.02, "in_the_perfect_film": "Ga at 1.82 Å (4 O), In at 2.14 Å (5 O), In at 2.22 Å (5 O)", "moved_from_there_Å": 0.37, "initial-state_shift_in_r²SCAN_eV": 0.09, "of_which_the_change_from_the_perfect_film_eV": 0.82, "shift_with_the_hole_eV": {"r²SCAN": 0.19, "LAK": 0.18, "HSE06": 0.18}}, {"line": "Ga 2p of atom 46", "is": "the nearest metal to an H on metal", "neighbours": "O at 1.81, 1.89 and 1.97 Å; H at 1.53 Å; nearest metal In at 3.09 Å", "from_the_defect_Å": 1.53, "in_the_perfect_film": "O at 1.80, 1.86, 1.86 and 1.94 Å; nearest metal Zn at 2.96 Å", "moved_from_there_Å": 1.89, "initial-state_shift_in_r²SCAN_eV": -0.03, "of_which_the_change_from_the_perfect_film_eV": -0.15, "shift_with_the_hole_eV": {"r²SCAN": -0.03, "LAK": -0.06, "HSE06": -0.06}}], "other_atoms_within_4_Å": {"columns": "the atom (and its neighbours), its distance from the defect in Å, its initial-state shift in r²SCAN, and the change in that from the perfect film, in eV", "rows": ["O 147 (InGa2Zn, was InGa2) 2.86 0.65 0.14", "O 96 (InGaZn) 2.91 -0.44 -0.15", "O 167 (InGaZn) 3.05 -0.01 -0.01", "Ga 26 (4 O) 3.18 -0.13 0.03", "O 85 (InGaZn) 3.46 -0.42 -0.01", "O 99 (Ga3) 3.96 0.42 0.09", "In 16 (5 O) 3.96 0.25 0.00"]}, "initial-state_shifts_in_r²SCAN_of_the_cell's_96_O": {"mean_change_from_the_perfect_film_of_the_6_within_4_Å_eV": 0.15, "greatest_eV": {"here": 1.2, "at_the_same_sites_in_the_perfect_film": 1.26}, "number_over_+0.8_eV": {"here": 2, "at_the_same_sites_in_the_perfect_film": 3}}, "rough_addition_to_the_shifts_beside_the_defect_if_it_were_alone,_with_no_background_or_free_carriers,_as_a_point_charge_in_the_film's_calculated_static_permittivity_eV": -0.3, "mean_seconds_for_one_hole_on_16_vCPUs,_with_the_last_two_starting_from_r²SCAN's_orbitals": {"the start in PBEsol": 456, "r²SCAN": 598, "LAK": 708, "HSE06": 2830}, "run_times": ["r²SCAN ground state, with core levels and field gradients, in VASP, 2 runs (168 to 169 atoms): 542 to 1,214 s each on 16 vCPUs (AMD EPYC, Intel Xeon).", "single points with a core hole in r²SCAN, then LAK, then HSE06, in VASP, 2 runs (169 atoms): 3,385 to 5,803 s each on 16 vCPUs (AMD EPYC, Intel Xeon).", "LAK ground state, with core levels and field gradients, in VASP (169 atoms): 992 s on 16 vCPUs (Intel Xeon).", "HSE06 ground state, with core levels and field gradients, in VASP (169 atoms): 3,017 s on 16 vCPUs (AMD EPYC)."]}